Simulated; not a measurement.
{"title": "The resistivity that dilute Zr adds to Al", "method": "Plane-wave PAW DFT in our DFT code, at 570 eV with a Fermi–Dirac smearing of 0.1 eV. In a small cell of 64 sites, r²SCAN relaxed each defect from one or more shaken starts with no symmetry, and the lowest end was searched for lower electronic and magnetic states in each functional but LAK, which is run without spin, and only where r²SCAN finds no moment. A moment that gains under 0.01 eV is dropped. That form, and up to two within 0.2 eV of it, were then relaxed with their symmetry held in a large cell of 216 sites at the crystal's own lattice, which chose between them. The resistivity is that of a lone defect in the infinite metal, to all orders in the large cell's self-consistent potential (on 4×4×4 k-points), and is averaged over its equivalent sites and orientations. One at.% is one defect for each 100 of the crystal's atoms. PBEsol, RPBE and LAK take the same structure, scaled to their own volume of the crystal. It's the cold, dilute limit, with no phonons, clusters or Kondo effect, and with no spin–orbit coupling unless that is named.", "our tests": "In our r²SCAN tests on about ten symmetric defects in six good metals, a denser mesh or a smearing of 0.04 eV changed the resistivity by at most 2%, and a cell of half the size by at most 4% (or 5% for one very weak scatterer). On 28 impurities' places, about twice as many fresh starts of the same kinds found nothing lower by more than about 0.01 eV, but other kinds of start often did. The functionals' spread is no bound on the error. Where H, B, C, N, O, F, P, S, Cl or Ar stands for a host atom, it was also searched from farther off that site. That found a lower form or pair at about one site in five, as their records say. Other guests had that search only in a few roomy hosts. About 600 of the searched sites also had a wider search in VASP, which led to a still lower form or pair at about 4% of them, so some of the rest probably have one too.", "lab check": "This method passed its lab check on elemental metals. The main method differed from the measured residual resistivities of 67 solutes and vacancies, in 12 elemental metals, by 30% on average, where our limit for passing is 35%. The 6 vacancies were off by a factor of 1.6 on average (5 too high), and the 12 solutes in cobalt by a factor of 1.6 on average (11 too low). The worst was a magnetic solute, too low by a factor of 4.9 in r²SCAN, but within a quarter in three other functionals. The main method differed from 6 less certain values, among them Ru's only two, by a factor of 2.3 on average. We found no measurement for Rh, Ir or a compound.", "host": {"formula": "Al", "structure": "fcc", "space group": "Fm-3m (225)", "a, b and c in r²SCAN, Å": [3.995, 3.995, 3.995]}, "defects": [{"defect": "Zr on the Al site", "the added resistivity in the dilute limit, in µΩ·cm per at.%, as a mean over directions": {"r²SCAN": 6.67, "PBEsol": 6.05, "RPBE": 5.89, "LAK": 6.88}, "the methods' range, as % of their mean": 16, "that resistivity from the small cell, in r²SCAN": {"relaxed": 6.64, "with the host's atoms left on their sites": 6.75}, "the relaxed defect, in r²SCAN": {"nearest atoms' distances from it, Å (and those of their sites in the perfect crystal)": ["12 Al at 2.87 (2.83)"], "largest move of a host atom, Å": 0.04, "swelling of the crystal at a fixed number of sites, Å³, from the stress": 10.3}, "search": {"starts": 1}}], "series": ["The resistivity of Zr in place of an atom in conductors for wiring", "The resistivity of foreign atoms on the Al site of Al"], "structures, in r²SCAN": {"crystal": {"primitive vectors, Å": [[0.0, 1.9977, 1.9977], [1.9977, 0.0, 1.9977], [1.9977, 1.9977, 0.0]], "atoms, Å": ["Al 0 0 0"], "supercell, in primitive vectors": [[6, 0, 0], [0, 6, 0], [0, 0, 6]]}, "Zr on the Al site": {"place in the crystal, Å": [0.0, 0.0, 0.0], "nearest atoms, from there": ["Zr 0 0 0", "Al 2.028 2.028 0", "Al -2.028 -2.028 0", "Al 2.028 0 2.028", "Al 0 -2.028 2.028", "Al -2.028 0 -2.028", "Al 0 2.028 -2.028", "Al 0 2.028 2.028", "Al -2.028 0 2.028", "Al -2.028 2.028 0", "Al 0 -2.028 -2.028", "Al 2.028 0 -2.028", "Al 2.028 -2.028 0", "Al 0 0 4.014", "Al 0 4.014 0", "Al -4.014 0 0", "Al 4.014 0 0", "Al 0 -4.014 0", "Al 0 0 -4.014"]}}, "run_times": ["r²SCAN relaxation of the perfect crystal in our DFT code (1 atoms): 3 s on 8 vCPUs (AMD EPYC).", "r²SCAN relaxations from several starts, without symmetry, in our DFT code (64 atoms): 257 s on 16 vCPUs (Intel Xeon).", "r²SCAN search for lower electronic states in our DFT code (64 atoms): 44 s on 16 vCPUs (AMD EPYC).", "PBEsol stresses of the perfect crystal, for its volume, in our DFT code (1 atoms): 5 s on 8 vCPUs (AMD EPYC).", "PBEsol search for lower electronic states in our DFT code (64 atoms): 52 s on 16 vCPUs (Intel Xeon 6975P-C).", "RPBE stresses of the perfect crystal, for its volume, in our DFT code (1 atoms): 6 s on 8 vCPUs (AMD EPYC).", "RPBE search for lower electronic states in our DFT code (64 atoms): 57 s on 16 vCPUs (AMD EPYC 9755).", "r²SCAN relaxation in our DFT code (216 atoms): 59 s on 16 vCPUs (Intel Xeon 6975P-C).", "r²SCAN residual resistivity in our DFT code, 3 runs (64 to 216 atoms): 19 to 146 s each on 16 vCPUs (AMD EPYC, Intel Xeon).", "PBEsol residual resistivity in our DFT code (216 atoms): 124 s on 16 vCPUs (AMD EPYC).", "RPBE residual resistivity in our DFT code (216 atoms): 319 s on 16 vCPUs (AMD EPYC 9755).", "LAK stresses of the perfect crystal, for its volume, in our DFT code (1 atoms): 6 s on 8 vCPUs (AMD EPYC).", "LAK residual resistivity in our DFT code (216 atoms): 284 s on 16 vCPUs (AMD EPYC 9755).", "r²SCAN single point on the perfect supercell in our DFT code, 2 runs (64 to 216 atoms): 6 to 13 s each on 16 vCPUs (AMD EPYC).", "PBEsol single point on the perfect supercell in our DFT code (216 atoms): 13 s on 16 vCPUs (AMD EPYC).", "RPBE single point on the perfect supercell in our DFT code (216 atoms): 14 s on 16 vCPUs (AMD EPYC).", "r²SCAN stresses of the perfect crystal, for its volume, in our DFT code (1 atoms): 4 s on 8 vCPUs (AMD EPYC)."]}